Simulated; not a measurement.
{"material": "amorphous SiO₂/largely crystalline HfO₂ with an oxide layer of 75% Be and 25% Ti", "family": "dipole layers between amorphous silica and largely crystalline hafnia", "design": {"dopant": "Ti", "codopant": "Be", "share": 75}, "added_cations_1e14_per_cm2": {"Be": 5.44, "Ti": 1.81}, "method": "Learned potentials made this structure. NEP89 quenched the two films, and PET-MAD relaxed them, and then, with every mass set to 25 u, melted the middle of the stack at 5000 K, held it at 3200 K for 4.5 ps, cooled it to 1400 K in 9 ps and then to 100 K, and relaxed it. r²SCAN at 500 eV (PAW, Γ point, dipole correction) then relaxed it for up to 12 steps, towards 0.12 eV/Å. Atoms tagged 0 stayed where the potentials put them, and those tagged 2 moved as one body. The undoped stacks' and crystalline oxides' values were calculated beforehand in the DFT code, with the same PAW files. A threshold shift is the vacuum step of a blank, which is the same stack with a layer of HfO₂, less this stack's.", "check_against_measurements": "This method missed its check: for six elements, differences between mean shifts were 0.32 V off, where 0.25 was allowed and predicting no change gives 0.44. That supports a large change's direction, and not its size. The other quantities are unchecked. No measured shift was compared for Be. Measured with Ti alone, in other stacks: about +0.25 V for 1 nm of its oxide (Maeng et al., Applied Physics Letters 96, 082905, 2010).", "limits": "There is no silicon channel, gate metal or fixed charge, and the layer was put at the interface by hand. The potentials have no explicit long-range electrostatics. PET-MAD's energies favour large dipoles more than r²SCAN's do, so it probably exaggerates differences between layers. The slab's free faces can set its gap. The melt's height is fixed by an assumed volume for each oxide, which the added thickness mostly repeats.", "note": "This is one small glass. Its step scatters from glass to glass by 0.6 to 1.2 V, depending on the layer, so only the mean of many is a prediction. A state's shares are as the DFT code divides it among the atoms, and another division would give other shares.", "zero_of_the_shifts": "The blank only adds HfO₂ to HfO₂, which should shift nothing, yet its vacuum step lies 0.26 ± 0.05 V from that of the stack with no layer, for an unknown cause. So the zero of these shifts is unsure by about that much, and those from the blank were mostly more negative than the measured ones.", "threshold_shift_of_all_cells_V": {"mean": 0.125, "standard_error": 0.074, "cells": 128, "mean_from_the_stack_with_no_layer": 0.389}, "r2SCAN": {"vacuum_step_hafnia_less_silica_eV": -1.031, "slab_gap_eV": 3.133, "highest_filled_state_shares": {"Si": 0.0, "O": 0.92, "Hf": 0.05, "Be": 0.02, "Ti": 0.01}, "lowest_empty_state_shares": {"Si": 0.02, "O": 0.22, "Hf": 0.03, "Be": 0.0, "Ti": 0.73}, "threshold_shift_V": -0.497, "largest_force_left_eV_per_angstrom": 0.11, "dopants": {"Be": {"effective_coordination_number": 2.91, "oxygen_bond_angstrom": 1.561, "share_of_its_oxygens_on_Si": 0.2, "share_of_its_oxygens_on_Hf": 0.87}, "Ti": {"effective_coordination_number": 3.87, "oxygen_bond_angstrom": 1.836, "share_of_its_oxygens_on_Si": 0.33, "share_of_its_oxygens_on_Hf": 0.67}}, "Si_O_Si_bridges": 42, "oxygens_on_one_Si": 12, "O_O_bonds": 0}, "structure_from_the_learned_potentials": {"cell_angstrom": [10.5, 10.5, 28.0], "elements": "Si O O O O O O O O O Si O Si O O Si Si Si O O O O Si O O O O O Si O O Si O O O Si Si O O O O O O O O Si O Si O O Si Si Si O Si Si Si Si O O Si O O Si O O O Si O O Si O O O Hf Hf Hf O O Hf Hf O O O O Hf O O O Hf O O Hf O O O Hf O O Hf Hf Hf O Hf O O O O Hf O Hf O O O Hf Hf O O O O Hf O Hf O Hf O O O O Hf O O O O O O O Hf O O O O Hf Hf O Be O O Ti Be Ti O O Be O O O Be Be O Be O", "tags": "101111111000101100001001001001001111110001001000101111111000110011000111211211111111222211121212121221211221222221112122212122121222112111211222111111111111111111", "positions_angstrom": [[4.742, 2.501, 10.94], [1.604, 3.578, 8.601], [8.683, 1.834, 9.666], [1.413, 2.329, 10.916], [7.178, 6.703, 12.082], [8.67, 9.806, 9.84], [4.37, 1.042, 10.381], [6.32, 2.736, 10.677], [5.416, 9.134, 10.529], [5.848, 6.997, 8.964], [1.526, 3.075, 7.068], [8.261, 9.441, 5.337], [7.859, 2.264, 11.037], [1.726, 1.472, 7.003], [9.851, 6.282, 11.468], [1.581, 5.975, 13.688], [8.939, 3.014, 5.983], [4.393, 4.19, 7.01], [9.164, 0.213, 7.46], [5.529, 4.785, 5.952], [2.828, 9.491, 10.074], [5.599, 0.946, 6.166], [9.341, 0.075, 5.842], [1.761, 7.216, 14.704], [7.541, 5.536, 7.521], [2.897, 3.779, 6.404], [4.665, 0.292, 13.79], [0.413, 10.182, 5.58], [8.28, 0.438, 8.78], [1.707, 6.836, 12.306], [4.138, 5.215, 8.243], [7.196, 8.347, 5.969], [1.441, 4.986, 10.596], [8.826, 8.673, 11.989], [0.027, 0.23, 11.722], [2.616, 7.866, 15.845], [2.066, 8.524, 9.023], [4.441, 2.579, 12.522], [1.435, 9.415, 7.82], [3.192, 10.084, 5.932], [8.231, 4.339, 5.28], [0.102, 2.437, 13.237], [5.116, 2.912, 7.706], [6.744, 0.899, 8.495], [8.269, 7.037, 9.754], [7.1, 5.345, 5.962], [7.702, 2.66, 7.007], [7.386, 6.855, 8.465], [3.221, 7.57, 8.367], [7.171, 6.848, 5.281], [2.056, 3.58, 10.138], [4.279, 6.56, 9.039], [0.931, 1.513, 12.245], [8.473, 3.443, 11.927], [4.319, 10.081, 9.78], [8.56, 7.21, 11.33], [9.029, 10.186, 11.415], [1.708, 10.411, 6.564], [7.702, 8.119, 7.499], [9.097, 1.572, 5.191], [3.729, 1.56, 13.573], [6.459, 4.232, 17.104], [4.488, 10.1, 8.161], [6.295, 1.896, 7.304], [1.012, 7.564, 9.807], [2.285, 1.054, 13.034], [5.653, 8.899, 5.987], [4.717, 10.113, 6.552], [10.487, 3.394, 6.494], [3.681, 3.533, 10.27], [0.905, 6.437, 10.991], [4.126, 6.512, 10.657], [4.67, 5.96, 22.808], [0.976, 6.068, 19.085], [4.943, 5.758, 17.498], [6.109, 9.463, 21.282], [10.296, 2.38, 17.163], [3.804, 1.274, 17.555], [8.659, 7.828, 16.832], [7.612, 0.714, 18.673], [2.4, 7.702, 18.703], [0.935, 0.706, 17.145], [6.417, 2.448, 19.229], [6.351, 5.872, 19.137], [2.228, 5.962, 22.757], [0.858, 2.462, 21.276], [9.921, 9.462, 22.808], [4.994, 0.713, 20.99], [6.313, 9.546, 19.11], [4.957, 2.562, 16.596], [1.137, 9.375, 19.19], [10.243, 7.712, 20.994], [7.665, 7.68, 18.535], [4.995, 7.711, 20.995], [5.82, 7.712, 17.484], [10.244, 4.213, 20.992], [10.106, 9.451, 17.023], [2.228, 2.462, 22.75], [7.166, 7.764, 14.562], [8.775, 4.21, 22.385], [6.112, 2.462, 21.287], [7.578, 4.146, 18.75], [9.921, 5.961, 22.808], [5.505, 9.143, 14.453], [9.642, 9.285, 15.178], [4.994, 4.211, 20.994], [2.27, 0.71, 20.795], [7.126, 10.361, 14.763], [0.86, 5.963, 21.282], [2.228, 9.466, 22.755], [3.522, 4.209, 22.383], [7.479, 2.464, 22.764], [7.522, 4.207, 20.801], [3.596, 5.98, 19.093], [2.235, 4.352, 18.705], [9.303, 3.874, 13.705], [7.522, 0.717, 20.801], [1.437, 2.443, 19.062], [7.521, 7.712, 20.8], [4.669, 9.461, 22.806], [3.522, 0.71, 22.38], [8.955, 2.61, 18.613], [6.109, 5.96, 21.284], [3.81, 3.939, 17.61], [3.523, 7.71, 22.384], [7.479, 9.465, 22.755], [3.696, 9.228, 18.587], [2.272, 4.213, 20.796], [3.193, 6.732, 16.87], [8.774, 7.711, 22.384], [9.923, 2.46, 22.805], [10.243, 0.711, 20.99], [0.103, 5.316, 13.904], [2.685, 4.85, 13.84], [4.67, 2.459, 22.809], [0.551, 4.311, 17.418], [1.493, 8.468, 16.898], [2.366, 0.53, 18.606], [7.479, 5.963, 22.757], [6.443, 1.118, 17.024], [8.856, 5.765, 18.5], [2.272, 7.711, 20.8], [0.859, 9.462, 21.28], [8.775, 0.711, 22.385], [8.799, 9.442, 18.749], [8.444, 8.316, 15.316], [9.181, 2.768, 15.492], [4.938, 4.803, 15.392], [7.627, 1.325, 15.558], [6.46, 4.297, 15.14], [5.454, 7.531, 11.393], [7.934, 0.817, 11.883], [4.919, 7.93, 12.978], [3.75, 4.183, 14.597], [8.897, 0.723, 16.976], [3.674, 2.546, 14.923], [6.479, 2.676, 15.026], [5.163, 8.926, 18.267], [7.249, 6.458, 13.767], [7.559, 5.04, 14.286], [10.311, 5.478, 18.189], [3.864, 8.807, 15.515]]}, "structure_after_r2SCAN": {"cell_angstrom": [10.5, 10.5, 28.0], "elements": "Si O O O O O O O O O Si O Si O O Si Si Si O O O O Si O O O O O Si O O Si O O O Si Si O O O O O O O O Si O Si O O Si Si Si O Si Si Si Si O O Si O O Si O O O Si O O Si O O O Hf Hf Hf O O Hf Hf O O O O Hf O O O Hf O O Hf O O O Hf O O Hf Hf Hf O Hf O O O O Hf O Hf O O O Hf Hf O O O O Hf O Hf O Hf O O O O Hf O O O O O O O Hf O O O O Hf Hf O Be O O Ti Be Ti O O Be O O O Be Be O Be O", "tags": "101111111000101100001001001001001111110001001000101111111000110011000111211211111111222211121212121221211221222221112122212122121222112111211222111111111111111111", "positions_angstrom": [[4.728, 2.472, 11.001], [1.604, 3.578, 8.601], [8.66, 1.834, 9.682], [1.312, 2.412, 10.98], [7.173, 6.686, 12.134], [8.681, 9.8, 9.827], [4.369, 1.044, 10.372], [6.302, 2.737, 10.723], [5.414, 9.132, 10.527], [5.848, 6.997, 8.964], [1.526, 3.075, 7.068], [8.261, 9.441, 5.337], [7.835, 2.233, 11.062], [1.726, 1.472, 7.003], [9.845, 6.255, 11.475], [1.486, 5.878, 13.776], [8.939, 3.014, 5.983], [4.393, 4.19, 7.01], [9.164, 0.213, 7.46], [5.529, 4.785, 5.952], [2.826, 9.514, 10.076], [5.599, 0.946, 6.166], [9.341, 0.075, 5.842], [1.607, 7.03, 14.897], [7.541, 5.536, 7.521], [2.897, 3.779, 6.404], [4.531, 0.2, 14.016], [0.413, 10.182, 5.58], [8.28, 0.438, 8.78], [1.643, 6.791, 12.427], [4.138, 5.215, 8.243], [7.196, 8.347, 5.969], [1.486, 5.051, 10.564], [8.82, 8.653, 11.982], [0.015, 0.225, 11.707], [2.491, 7.698, 16.015], [2.057, 8.536, 9.043], [4.482, 2.453, 12.598], [1.435, 9.415, 7.82], [3.192, 10.084, 5.932], [8.231, 4.339, 5.28], [0.047, 2.322, 13.345], [5.116, 2.912, 7.706], [6.744, 0.899, 8.495], [8.242, 7.019, 9.778], [7.1, 5.345, 5.962], [7.702, 2.66, 7.007], [7.386, 6.855, 8.465], [3.206, 7.564, 8.403], [7.171, 6.848, 5.281], [2.028, 3.598, 10.158], [4.283, 6.555, 9.052], [0.895, 1.503, 12.272], [8.463, 3.376, 11.993], [4.32, 10.083, 9.776], [8.551, 7.178, 11.358], [9.022, 10.162, 11.406], [1.708, 10.411, 6.564], [7.702, 8.119, 7.499], [9.097, 1.572, 5.191], [3.684, 1.501, 13.654], [6.2, 4.011, 17.427], [4.488, 10.1, 8.161], [6.295, 1.896, 7.304], [1.019, 7.612, 9.892], [2.267, 1.04, 13.016], [5.653, 8.899, 5.987], [4.717, 10.113, 6.552], [10.487, 3.394, 6.494], [3.648, 3.509, 10.362], [0.908, 6.455, 11.05], [4.138, 6.518, 10.672], [4.597, 5.786, 23.022], [0.869, 5.901, 19.284], [4.821, 5.608, 17.712], [6.036, 9.289, 21.495], [10.16, 2.224, 17.326], [3.664, 1.168, 17.717], [8.514, 7.638, 17.01], [7.488, 0.565, 18.858], [2.29, 7.552, 18.899], [0.8, 0.549, 17.359], [6.33, 2.254, 19.463], [6.249, 5.722, 19.355], [2.156, 5.788, 22.97], [0.786, 2.288, 21.49], [9.848, 9.288, 23.021], [4.921, 0.539, 21.204], [6.207, 9.397, 19.308], [4.817, 2.456, 16.729], [1.046, 9.206, 19.391], [10.17, 7.538, 21.207], [7.562, 7.51, 18.731], [4.922, 7.537, 21.208], [5.703, 7.555, 17.696], [10.172, 4.039, 21.206], [9.981, 9.298, 17.189], [2.156, 2.288, 22.963], [7.076, 7.636, 14.678], [8.702, 4.036, 22.599], [6.039, 2.288, 21.5], [7.44, 3.983, 18.972], [9.848, 5.787, 23.021], [5.403, 9.026, 14.589], [9.541, 9.073, 15.353], [4.922, 4.036, 21.207], [2.197, 0.535, 21.008], [7.02, 10.269, 14.899], [0.787, 5.789, 21.495], [2.156, 9.291, 22.968], [3.45, 4.035, 22.596], [7.407, 2.29, 22.977], [7.45, 4.033, 21.014], [3.494, 5.804, 19.29], [2.116, 4.184, 18.898], [9.231, 3.729, 13.808], [7.449, 0.543, 21.015], [1.347, 2.273, 19.279], [7.448, 7.537, 21.014], [4.597, 9.287, 23.019], [3.45, 0.536, 22.593], [8.824, 2.452, 18.773], [6.036, 5.786, 21.497], [3.596, 3.827, 17.667], [3.451, 7.536, 22.597], [7.406, 9.291, 22.968], [3.595, 9.074, 18.78], [2.2, 4.039, 21.009], [3.068, 6.592, 17.069], [8.701, 7.537, 22.598], [9.85, 2.286, 23.019], [10.17, 0.537, 21.203], [0.006, 5.193, 13.924], [2.613, 4.772, 13.904], [4.597, 2.285, 23.022], [0.412, 4.138, 17.629], [1.398, 8.344, 17.071], [2.262, 0.376, 18.799], [7.407, 5.789, 22.97], [6.32, 1.027, 17.194], [8.742, 5.59, 18.707], [2.199, 7.537, 21.013], [0.786, 9.288, 21.494], [8.702, 0.537, 22.598], [8.692, 9.277, 18.917], [8.34, 8.117, 15.503], [9.088, 2.636, 15.625], [4.878, 4.718, 15.483], [7.501, 1.216, 15.733], [6.301, 4.18, 15.045], [5.453, 7.547, 11.418], [7.903, 0.769, 11.872], [4.897, 7.954, 12.997], [3.664, 4.125, 14.712], [8.766, 0.566, 17.129], [3.589, 2.494, 14.989], [6.38, 2.592, 15.165], [5.061, 8.772, 18.474], [7.193, 6.374, 13.81], [7.446, 4.925, 14.294], [10.196, 5.31, 18.402], [3.765, 8.584, 15.612]]}, "run_times": ["melt and quench of 2 cells with the learned potential PET-MAD, 64 runs (162 atoms): 3,351 to 7,059 s each on 4 vCPUs (AMD EPYC).", "r²SCAN relaxation, 128 runs (162 atoms): 124 to 1,234 s each on 16 vCPUs (AMD EPYC, Intel Xeon).", "HSE06 single point, 4 runs (162 atoms): 381 to 1,154 s each on 16 vCPUs (AMD EPYC, Intel Xeon)."]}